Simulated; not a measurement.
{"formula": "Pt2GaGe", "space_group": "Pmmn", "property": "orbital make-up of the electronic states", "method": {"name": "r²SCAN, with Löwdin's projections of the states", "program": "our DFT code", "known_error": "In our tests on 61 crystals, our DFT code and VASP agreed within 0.05 eV on a centre and 1 point on a share nine times in ten, but another choice of orbitals often changes a share by 10 to 60% of itself, and typically moves a centre by 0.1 eV, or by 0.3 for an early metal's d and 0.7 for a metal's p."}, "notes": ["Our DFT code projects the states on free atoms' orbitals, made orthogonal by Löwdin's method, and our own script averages over energy, so counts and shares are approximate.", "A shell's centre is the mean energy of the middle 80% of its filled states, over all its element's atoms, and its marks are the means around their 10% and 90% points. Its count includes its share of the bonds, so a formally empty shell has one too.", "Energies are from the Fermi level, and states are counted down to −12 eV, or −17 for Ga 4s, Ga 4p, Ge 4s and Ge 4p. A shell may have gaps between its marks, so its centre is a mean and needn't be a level. Weight in a distant band can pull a mark far out, and the centre too.", "Densities of states are of both spins, and are converged to about 5%, except beside narrow peaks and in dips. Those at the Fermi level are averaged over about 0.1 eV, so beside a steep edge they take in its tail.", "The rest of the states lies in shells that aren't named, such as most elements' outer s, or in no orbital, as between the atoms. Most metals' empty p shells aren't projected on, so their neighbours' counts and shares take in part of that weight.", "These states are calculated without spin–orbit coupling, which would split Pt 5d."], "values": {"filled_shells": {"Pt 5d": {"electrons_per_atom": 8.9, "centre_eV": -4.01, "lower_mark_eV": -6.3, "upper_mark_eV": -2.2}, "Ga 4s": {"electrons_per_atom": 1.3, "centre_eV": -6.83, "lower_mark_eV": -9.0, "upper_mark_eV": -1.9}, "Ga 4p": {"electrons_per_atom": 2.0, "centre_eV": -4.03, "lower_mark_eV": -8.3, "upper_mark_eV": -0.7}, "Ge 4s": {"electrons_per_atom": 1.5, "centre_eV": -9.2, "lower_mark_eV": -11.4, "upper_mark_eV": -2.3}, "Ge 4p": {"electrons_per_atom": 2.6, "centre_eV": -4.42, "lower_mark_eV": -7.5, "upper_mark_eV": -0.8}}, "states_at_the_fermi_level_per_eV_per_atom": 0.33, "mean_states_per_eV_per_atom_in_ranges_from_the_fermi_level": {"−1.5 to 0 eV": 0.31, "−0.3 to 0 eV": 0.33, "0 to 0.3 eV": 0.35, "0 to 1.5 eV": 0.37}, "shares_at_the_fermi_level_percent": {"Pt 5d": 32, "Ge 4p": 29, "Ga 4p": 23, "Ge 4s": 5, "Ga 4s": 5, "the rest": 7}, "states_at_the_fermi_level_per_eV_per_atom_of_its_element": {"Pt 5d": 0.21, "Ga 4s": 0.061, "Ga 4p": 0.3, "Ge 4s": 0.064, "Ge 4p": 0.38}}, "structure": {"origin_choice": 2, "cell": {"a": 3.811, "b": 5.403, "c": 6.605}, "sites": [["Pt", "4e", 0.25, 0.5009, 0.2435], ["Ga", "2a", 0.25, 0.25, 0.5791], ["Ge", "2b", 0.25, 0.75, 0.9118]], "relaxed_in": "r²SCAN", "starting_structure": "a calculated one from the Alexandria database"}, "ground_state": {"method": "r²SCAN", "program": "our DFT code", "energy_above_hull_meV_per_atom": 33, "magnetic_order": "none"}, "notes_on_the_results": {"notes": ["Within 1.5 eV of the Fermi level the density of states, per eV and atom and averaged over about 0.1 eV, is highest (0.40) at +1.20 eV. Within 1.5 eV of the Fermi level it is lowest (0.25) at the lower end of that range.", "The remaining notes are on the crystal's structure and ground state.", "The crystal's relaxation began in space group P2_1/m with 8 atoms in the primitive cell, and ended within 0.03 Å of the higher symmetry of space group Pmmn.", "The crystal lies 33 meV per atom above another structure of this formula, one built by analogy with a form of Pt₂GeSi, in space group P2_1/m."]}, "run_times": {"this_property": ["Our DFT code, r²SCAN single point with density of states (8 atoms, 378 k-points, 2,040-point k-mesh for the density of states): 30 s on 16 vCPUs (AMD EPYC)."]}}